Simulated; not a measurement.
{"material": "amorphous Ge₆₇Zr₂₂Ta₁₁ oxide", "family": "optical oxide films and glasses", "design": {"base": "Ge", "second": "Ta", "second_percent": 11, "third": "Zr", "third_percent": 22, "fourth": null, "fourth_percent": 0}, "nominal_atomic_percent": {"Ge": 21.93, "O": 67.27, "Ta": 3.6, "Zr": 7.2}, "method": "One cell of this glass, which learned potentials quenched from the melt and DFT then relaxed. One cell's values scatter about the glass's. Springs kept the hot anions from pairing. So fast a quench leaves more disorder than a real glass has, and the composition may really crystallise or unmix. VASP then calculated the cells in r²SCAN+rVV10 at one k-point, without spin. A cell counts as relaxed if no force is over 0.15 eV/Å. A learned potential proposes how the ions follow a strain or a field, and directions in which it slides are pinned. That can leave one cell's modulus a fifth too high. The moduli are Voigt's averages, an upper bound. Neighbours are counted within 1.32 times the cation's usual distance to its three nearest anions, and their means are over the cations. The mean bond length averages each kind of bond's median. The formation energy is from the elements' crystals and molecules, whose runs had their own cutoff and k-meshes, with no correction. The electrons' responses are plain r²SCAN's. The spectrum is of independent electrons on a finer mesh, with the empty bands raised by HSE06's shift. Tauc's line is fitted where α is 30,000 to 200,000 per cm, and no gap is given where it ends well below the cells' lowest transitions. The index is at 633 nm, from ε∞ in a finite field, with that spectrum's dispersion.", "check_against_measurements": {"summary": "Against measurements on dense films and bulk glasses of oxides and oxynitrides, this method's mean error, and its root-mean-square error in a change, were: density 1% low and 5% (45 cases); Young's modulus 18% low and 21% (29 cases); index 1% high and 3% (34 cases); dielectric constant κ 3% low and 37% (76 cases); Tauc gap 13% low and 23% (31 cases, and 1 with no value). Over amorphous materials of all sorts, they were 1% high and 2% for 50 bond lengths, and 1% high and 13% for 53 coordination numbers. No formation energy or thermal conductivity was compared.", "properties": {"density": {"bar": "met", "least_change_taken_as_resolved": "12%"}, "Young's modulus": {"bar": "missed, with an error in a change of 21% (23% among films), against a bar of 11% and 64% for predicting no change", "least_change_taken_as_resolved": "26%"}, "refractive index": {"bar": "missed, with an error in a change of 4.1% among films, against a bar of 3.5% and 19% for predicting no change", "least_change_taken_as_resolved": "7%"}, "dielectric constant κ": {"bar": "missed, with an error in a change of 37% (45% among films), against a bar of 15% and 90% for predicting no change", "least_change_taken_as_resolved": "57%"}, "Tauc gap": {"bar": "missed, with an error in a change of 23%, against a bar of 9% and 39% for predicting no change", "least_change_taken_as_resolved": "26%"}, "mean bond length": {"bar": "missed, with an error in a change of 2.7% among films, against a bar of 2% and 22% for predicting no change", "least_change_taken_as_resolved": "4%"}, "mean coordination number": {"bar": "missed, with an error in a change of 13% (15% among films), against a bar of 10% and 69% for predicting no change", "least_change_taken_as_resolved": "17%"}}}, "atoms_in_the_cell": {"Ge": 22, "O": 68, "Ta": 4, "Zr": 7}, "density_g_per_cm3": 4.756, "youngs_modulus_gpa": 58.366, "mean_coordination": 4.515, "mean_bond_length_angstrom": 1.857, "formation_energy_ev_per_atom": -2.274, "static_dielectric_constant": 10.196, "refractive_index": 1.848, "tauc_gap_ev": 5.1, "bulk_modulus_gpa": 47.57, "shear_modulus_gpa": 22.526, "electronic_dielectric_constant": 3.321, "hse06_gap_between_levels_at_gamma_ev": 4.776, "failures": [], "structure_from_the_learned_potential": {"cubic_cell_side_angstrom": 11.246, "positions_angstrom": {"Ge": [[2.102, 6.756, 2.61], [4.03, 1.831, 10.935], [9.318, 5.63, 8.362], [9.021, 4.876, 2.433], [5.255, 6.197, 2.075], [7.899, 3.56, 4.921], [2.77, 10.47, 8.134], [7.415, 1.087, 6.784], [9.828, 2.518, 8.175], [0.11, 7.154, 5.13], [2.505, 8.873, 5.659], [4.733, 6.877, 4.942], [5.163, 10.209, 10.349], [1.466, 0.575, 1.006], [1.717, 4.358, 1.026], [10.081, 3.861, 10.844], [10.848, 4.229, 4.709], [5.867, 7.33, 10.417], [8.446, 9.477, 6.8], [7.312, 6.591, 6.36], [3.157, 6.127, 10.081], [2.667, 9.028, 0.645]], "O": [[2.941, 3.294, 7.028], [2.41, 0.663, 2.457], [1.386, 6.483, 4.145], [1.434, 9.506, 8.671], [10.507, 8.376, 4.224], [3.604, 5.854, 2.556], [9.057, 1.182, 7.401], [4.639, 2.662, 1.174], [3.024, 4.767, 11.162], [6.368, 1.581, 8.065], [0.234, 2.645, 7.721], [5.156, 7.397, 0.808], [5.588, 4.0, 6.83], [9.272, 10.791, 10.523], [7.588, 7.345, 10.539], [3.709, 5.522, 5.357], [4.207, 9.897, 0.69], [6.871, 3.339, 10.466], [7.532, 5.23, 5.289], [5.013, 0.747, 2.956], [7.008, 9.508, 2.936], [6.237, 4.947, 1.457], [1.406, 10.189, 0.329], [0.327, 1.161, 5.217], [2.323, 1.538, 11.05], [7.044, 2.122, 5.393], [3.087, 2.027, 4.904], [7.597, 1.033, 1.544], [2.306, 3.339, 2.295], [1.186, 7.829, 6.416], [2.526, 7.739, 10.687], [8.938, 3.996, 7.771], [11.049, 1.007, 1.25], [3.93, 11.008, 9.307], [7.685, 6.228, 8.031], [9.124, 9.093, 1.136], [1.123, 3.759, 5.255], [1.57, 9.948, 4.723], [2.275, 8.432, 2.226], [4.854, 3.416, 3.876], [1.084, 5.944, 1.446], [8.183, 8.026, 5.764], [5.877, 6.786, 3.614], [5.665, 7.134, 6.388], [1.988, 6.155, 8.814], [10.411, 8.201, 10.045], [6.761, 9.898, 11.162], [8.717, 6.557, 2.571], [5.147, 8.643, 9.494], [7.272, 10.679, 6.252], [8.221, 9.166, 8.485], [3.542, 9.469, 6.91], [8.878, 3.998, 0.892], [4.906, 5.979, 9.687], [3.642, 8.157, 4.553], [9.958, 5.369, 9.973], [4.186, 2.811, 9.525], [9.658, 10.555, 3.192], [10.427, 6.785, 7.725], [5.386, 0.689, 11.067], [0.433, 3.592, 0.15], [9.564, 3.158, 5.254], [10.327, 5.782, 5.384], [9.672, 2.439, 9.927], [7.845, 3.696, 3.142], [10.607, 4.383, 2.976], [10.05, 9.992, 6.413], [2.148, 0.618, 7.326]], "Ta": [[3.629, 2.088, 3.055], [8.754, 8.975, 10.335], [4.157, 3.747, 5.673], [1.498, 2.123, 6.378]], "Zr": [[6.077, 10.802, 1.807], [10.956, 10.591, 4.762], [9.364, 0.004, 1.199], [0.685, 7.701, 8.767], [6.708, 3.059, 1.119], [8.753, 8.546, 3.012], [5.851, 3.349, 8.757]]}}, "structure_relaxed_by_dft": {"cubic_cell_side_angstrom": 11.223, "positions_angstrom": {"Ge": [[2.083, 6.756, 2.613], [4.041, 1.852, 10.884], [9.283, 5.615, 8.342], [8.996, 4.858, 2.434], [5.237, 6.171, 2.069], [7.875, 3.54, 4.924], [2.769, 10.445, 8.117], [7.371, 1.092, 6.811], [9.797, 2.496, 8.162], [0.084, 7.137, 5.151], [2.488, 8.868, 5.64], [4.707, 6.872, 4.928], [5.187, 10.197, 10.306], [1.478, 0.579, 0.96], [1.715, 4.357, 1.034], [10.067, 3.839, 10.822], [10.832, 4.21, 4.705], [5.876, 7.295, 10.385], [8.411, 9.449, 6.814], [7.274, 6.567, 6.347], [3.162, 6.087, 10.034], [2.673, 9.0, 0.616]], "O": [[2.957, 3.287, 7.042], [2.44, 0.652, 2.402], [1.345, 6.474, 4.137], [1.428, 9.493, 8.66], [10.471, 8.369, 4.238], [3.582, 5.843, 2.563], [9.035, 1.157, 7.38], [4.621, 2.663, 1.173], [3.037, 4.761, 11.157], [6.38, 1.672, 8.1], [0.226, 2.661, 7.704], [5.125, 7.36, 0.784], [5.601, 4.029, 6.775], [9.262, 10.767, 10.5], [7.598, 7.298, 10.532], [3.668, 5.527, 5.355], [4.214, 9.873, 0.666], [6.871, 3.34, 10.464], [7.527, 5.229, 5.251], [5.02, 0.752, 2.946], [6.987, 9.472, 2.932], [6.236, 4.929, 1.462], [1.408, 10.164, 0.296], [0.327, 1.187, 5.198], [2.329, 1.544, 10.977], [7.022, 2.091, 5.384], [3.091, 2.021, 4.9], [7.58, 1.02, 1.541], [2.286, 3.33, 2.307], [1.176, 7.824, 6.419], [2.53, 7.71, 10.629], [8.885, 3.971, 7.767], [11.044, 1.015, 1.239], [3.948, 10.99, 9.267], [7.623, 6.177, 8.026], [9.13, 9.073, 1.147], [1.147, 3.771, 5.253], [1.558, 9.954, 4.71], [2.272, 8.428, 2.206], [4.851, 3.432, 3.855], [1.067, 5.948, 1.432], [8.146, 8.009, 5.757], [5.859, 6.787, 3.604], [5.628, 7.126, 6.386], [1.987, 6.11, 8.765], [10.426, 8.16, 10.051], [6.778, 9.868, 11.14], [8.679, 6.538, 2.562], [5.151, 8.614, 9.469], [7.193, 10.643, 6.332], [8.212, 9.098, 8.493], [3.542, 9.444, 6.891], [8.861, 3.977, 0.892], [4.925, 5.929, 9.634], [3.609, 8.145, 4.521], [9.948, 5.349, 9.945], [4.211, 2.869, 9.497], [9.611, 10.547, 3.203], [10.376, 6.795, 7.7], [5.393, 0.699, 11.03], [0.449, 3.575, 0.14], [9.545, 3.136, 5.254], [10.285, 5.754, 5.391], [9.664, 2.403, 9.918], [7.828, 3.662, 3.139], [10.591, 4.369, 2.967], [10.007, 9.983, 6.406], [2.141, 0.615, 7.312]], "Ta": [[3.627, 2.084, 3.044], [8.762, 8.941, 10.344], [4.143, 3.753, 5.654], [1.505, 2.133, 6.376]], "Zr": [[6.059, 10.763, 1.799], [10.913, 10.597, 4.759], [9.354, 0.013, 1.204], [0.693, 7.675, 8.743], [6.7, 3.028, 1.133], [8.731, 8.516, 3.025], [5.869, 3.474, 8.751]]}}, "run_times": ["melt and quench on the learned potential PET-MAD-S 1.6 (with VASP's single points, to correct its pressure), 6 runs (97 to 101 atoms): 6,823 to 13,607 s each on 4 vCPUs (AMD EPYC, Intel Xeon).", "r²SCAN+rVV10 relaxation in VASP, 6 runs (97 to 101 atoms): 485 to 2,442 s each on 16 vCPUs (AMD EPYC, Intel Xeon).", "r²SCAN response to a field in VASP, 4 runs (97 to 101 atoms): 1,902 to 3,336 s each on 16 vCPUs (AMD EPYC, Intel Xeon).", "r²SCAN+rVV10 force constants in VASP, 4 runs (97 to 101 atoms): 1,001 to 1,231 s each on 16 vCPUs (AMD EPYC, Intel Xeon).", "r²SCAN+rVV10 elastic constants in VASP, 6 runs (97 to 101 atoms): 1,698 to 3,103 s each on 16 vCPUs (AMD EPYC, Intel Xeon).", "HSE06 levels in VASP, 4 runs (97 to 101 atoms): 356 to 459 s each on 16 vCPUs (AMD EPYC).", "r²SCAN optical spectrum in VASP, 4 runs (97 to 101 atoms): 730 to 1,626 s each on 16 vCPUs (AMD EPYC, Intel Xeon)."]}